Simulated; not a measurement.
{"series": "One layer on BiTeCl (Te–Bi–Cl from the bottom), antiparallel, on a common lattice", "what_changes": "the upper layer", "about": "These values are gathered from the members' own records, and the series may have further members that aren't given here. A pair of members is compared in the methods that have both. The methods disagree on it if two put it in opposite orders, each by more than any stated margin, and it's otherwise too close to tell if one is within that margin. Signs are counted likewise. A percentage is null where the mean size is within the margin. Agreement between methods doesn't show that they're right.", "quantities": [{"quantity": "the size of the change in the potential's step between the two hollow stackings, in mV", "methods_and_checks": ["Plane-wave PAW DFT in VASP, for free-standing layers with static nuclei, each in its method's own structure. Any values in HSE06 or the RPA are instead single points on the r²SCAN+rVV10 structures. Each layer's type of structure is assumed, and it may never have been made in that form. r²SCAN+rVV10's steps are 10% off measured ones in bilayers and 20% in thicker stacks, for BN and dichalcogenides. It puts MoS₂'s above those of WS₂, MoSe₂ and WSe₂, where the one study of all four puts it lowest. Barriers, binding energies and gaps weren't checked against measurements, and the one wall's width that was is 51% too large. "], "members": [{"member": "BiTeCl (Cl–Bi–Te from the bottom)", "r²SCAN+rVV10": 119.4, "LDA": 135.6, "HSE06-D3(BJ)": 123.3}, {"member": "BiTeCl (Te–Bi–Cl from the bottom)", "r²SCAN+rVV10": 53.2, "LDA": 55.0, "HSE06-D3(BJ)": 56.8}], "agreement": {"margin": 1.0, "all methods": {"on_each_member's_sign": {"agree": 2, "disagree": 0}, "on_each_pair's_order": {"agree": 1, "disagree": 0}}, "LDA against r²SCAN+rVV10": {"on_each_member's_sign": {"agree": 2, "disagree": 0}, "on_each_pair's_order": {"agree": 1, "disagree": 0}, "mean_difference": 9.0, "mean_absolute_difference_as_percent_of_the_mean_size": 10.4, "mean_absolute_difference_in_changes_between_members_as_percent_of_their_mean_size": 21.8}, "HSE06-D3(BJ) against r²SCAN+rVV10": {"on_each_member's_sign": {"agree": 2, "disagree": 0}, "on_each_pair's_order": {"agree": 1, "disagree": 0}, "mean_difference": 3.75, "mean_absolute_difference_as_percent_of_the_mean_size": 4.3, "mean_absolute_difference_in_changes_between_members_as_percent_of_their_mean_size": 0.5}}}, {"quantity": "the barrier to sliding out of the lower hollow, in meV per cell"}, {"quantity": "the binding energy, in meV/Å²"}, {"quantity": "the spacing in the lower hollow, in Å", "methods_and_checks": ["Plane-wave PAW DFT in VASP, for free-standing layers with static nuclei, each in its method's own structure. Any values in HSE06 or the RPA are instead single points on the r²SCAN+rVV10 structures. Each layer's type of structure is assumed, and it may never have been made in that form. r²SCAN+rVV10's steps are 10% off measured ones in bilayers and 20% in thicker stacks, for BN and dichalcogenides. It puts MoS₂'s above those of WS₂, MoSe₂ and WSe₂, where the one study of all four puts it lowest. Barriers, binding energies and gaps weren't checked against measurements, and the one wall's width that was is 51% too large. "], "members": [{"member": "BiTeCl (Cl–Bi–Te from the bottom)", "r²SCAN+rVV10": 2.679, "LDA": 2.522}, {"member": "BiTeCl (Te–Bi–Cl from the bottom)", "r²SCAN+rVV10": 3.024, "LDA": 2.778}], "agreement": {"margin": 0.005, "all methods": {"on_each_member's_sign": {"agree": 2, "disagree": 0}, "on_each_pair's_order": {"agree": 1, "disagree": 0}}, "LDA against r²SCAN+rVV10": {"on_each_member's_sign": {"agree": 2, "disagree": 0}, "on_each_pair's_order": {"agree": 1, "disagree": 0}, "mean_difference": -0.202, "mean_absolute_difference_as_percent_of_the_mean_size": 7.1, "mean_absolute_difference_in_changes_between_members_as_percent_of_their_mean_size": 25.8}}}, {"quantity": "the gap in the hollow that is lower in r²SCAN+rVV10, in eV", "methods_and_checks": ["Plane-wave PAW DFT in VASP, for free-standing layers with static nuclei, each in its method's own structure. Any values in HSE06 or the RPA are instead single points on the r²SCAN+rVV10 structures. Each layer's type of structure is assumed, and it may never have been made in that form. r²SCAN+rVV10's steps are 10% off measured ones in bilayers and 20% in thicker stacks, for BN and dichalcogenides. It puts MoS₂'s above those of WS₂, MoSe₂ and WSe₂, where the one study of all four puts it lowest. Barriers, binding energies and gaps weren't checked against measurements, and the one wall's width that was is 51% too large. "], "members": [{"member": "BiTeCl (Cl–Bi–Te from the bottom)", "r²SCAN+rVV10": 2.034, "LDA": 1.678, "HSE06": 2.351}, {"member": "BiTeCl (Te–Bi–Cl from the bottom)", "r²SCAN+rVV10": 1.269, "LDA": 1.101, "HSE06": 1.515}], "agreement": {"margin": 0.02, "all methods": {"on_each_member's_sign": {"agree": 2, "disagree": 0}, "on_each_pair's_order": {"agree": 1, "disagree": 0}}, "LDA against r²SCAN+rVV10": {"on_each_member's_sign": {"agree": 2, "disagree": 0}, "on_each_pair's_order": {"agree": 1, "disagree": 0}, "mean_difference": -0.262, "mean_absolute_difference_as_percent_of_the_mean_size": 15.9, "mean_absolute_difference_in_changes_between_members_as_percent_of_their_mean_size": 24.6}, "HSE06 against r²SCAN+rVV10": {"on_each_member's_sign": {"agree": 2, "disagree": 0}, "on_each_pair's_order": {"agree": 1, "disagree": 0}, "mean_difference": 0.282, "mean_absolute_difference_as_percent_of_the_mean_size": 17.0, "mean_absolute_difference_in_changes_between_members_as_percent_of_their_mean_size": 9.3}}}]}